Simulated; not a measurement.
{"formula": "BiIrI6", "space_group": "C2", "property": "Bader charges", "method": {"name": "r²SCAN+rVV10, with Bader's analysis of the density", "program": "our DFT code", "known_error": "In our tests on over 100 crystals, our DFT code's and VASP's mean charges of an element differed by 0.01 e in the median, and by about 0.3 e at most, in perchlorates, where our DFT code's match a calculation with all the electrons."}, "notes": ["A Bader charge is not an oxidation state: in a salt it's usually smaller, and in an alloy it also counts how the atoms share the space.", "Our own script averages the atoms' charges, and gives any maximum of the density on a bond between two like atoms of a non-metal or metalloid to those atoms.", "The values leave out spin–orbit coupling.", "The remaining notes are on the crystal's structure and ground state.", "Without spin–orbit coupling, the gap in r²SCAN+rVV10 of a compound of Pb, Bi or Po can be far wider than the real one, as it is in PbTe and Bi₂Te₃.", "With spin–orbit coupling a gap in r²SCAN+rVV10 is usually too narrow, so it needn't be nearer the real one than the gap without."], "values": {"mean_charges_e": {"Bi": 1.15, "Ir": 0.22, "I": -0.23}, "mean_basin_volumes_Å3": {"Bi": 24.6, "Ir": 18.6, "I": 44.2}}, "structure": {"cell": {"a": 7.307, "b": 12.66, "c": 7.084, "beta": 109.52}, "sites": [["Bi", "2a", 0, 0, 0], ["Ir", "2a", 0, 0.6671, 0], ["I", "4c", 0.2289, 0.8126, 0.2462], ["I", "4c", 0.2216, 0.6707, 0.7646], ["I", "4c", 0.2208, 0.5181, 0.2425]], "relaxed_in": "r²SCAN+rVV10", "starting_structure": "a calculated one from the Open Quantum Materials Database"}, "ground_state": {"method": "r²SCAN+rVV10", "program": "our DFT code", "energy_above_hull_meV_per_atom": 48, "magnetic_order": "none"}, "run_times": {"this_property": ["Our DFT code, r²SCAN+rVV10 single point with Bader charges (8 atoms, 135 k-points): 68 s on 4 vCPUs (Intel Xeon)."]}}